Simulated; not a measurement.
{"formula": "Sc2Ti3Ga4", "space_group": "P2_1/c", "property": "Bader charges", "method": {"name": "r²SCAN, with Bader's analysis of the density", "program": "our DFT code", "known_error": "In our tests on over 100 crystals, our DFT code's and VASP's mean charges of an element differed by 0.01 e in the median, and by about 0.3 e at most, in perchlorates, where our DFT code's match a calculation with all the electrons."}, "notes": ["Sites are numbered by element in the order of the structure's list, and are given only where an element's atoms differ by 0.05 e or more.", "A Bader charge is not an oxidation state: in a salt it's usually smaller, and in an alloy it also counts how the atoms share the space.", "Our own script averages the atoms' charges, and gives any maximum of the density on a bond between two like atoms of a non-metal or metalloid to those atoms.", "Electrons between the atoms, as in an electride, count as an atom's unless the density has a maximum there.", "The remaining notes are on the crystal's structure and ground state.", "r²SCAN can give a metal moments that are too large, or that the real one lacks, and can choose the wrong order."], "structure": {"cell": {"a": 7.068, "b": 7.055, "c": 6.826, "beta": 108.82}, "sites": [["Sc", "4e", 0.3099, 0.1703, 0.4343], ["Ti", "2a", 0, 0, 0], ["Ti", "4e", 0.2466, 0.6805, 0.2537], ["Ga", "4e", 0.0114, 0.1269, 0.6316], ["Ga", "4e", 0.4226, 0.535, 0.6418]], "relaxed_in": "r²SCAN", "starting_structure": "a calculated one from the Alexandria database"}, "values": {"mean_charges_e": {"Sc": 1.51, "Ti": 1.15, "Ga": -1.61}, "charges_of_unlike_sites_e": {"Ti1": 1.11, "Ti2": 1.16}, "mean_basin_volumes_Å3": {"Sc": 12.3, "Ti": 12.5, "Ga": 24.8}}, "ground_state": {"method": "r²SCAN", "program": "our DFT code", "energy_above_hull_meV_per_atom": 8, "magnetic_order": "ferromagnetic"}, "run_times": {"this_property": ["Our DFT code, r²SCAN single point with Bader charges (18 atoms, 288 k-points, spin-polarised): 98 s on 16 vCPUs (AMD EPYC)."]}}